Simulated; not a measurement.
{"formula": "Ca2Ni7P4", "space_group": "Pmn2_1", "property": "plasma frequency and Fermi velocity", "method": {"name": "r²SCAN", "program": "The DFT code and BoltzTraP2 26.3.1", "known_error": "In our tests on 28 metals, its plasma frequencies missed the measured ones by 13% in the median and were mostly too high, most of all in the magnets Fe and FeSn, at 1.7 and 2.6 times the measured."}, "notes": ["BoltzTraP2 interpolated the bands from 715 irreducible k-points. The sums over the Fermi surface are at 300 K, without spin–orbit coupling. The plasma frequency is Drude's, unscreened. All electrons are taken to have one mean free path λ, which isn't calculated. Correlations that make electrons heavier are left out."], "structure": {"cell": {"a": 3.667, "b": 9.126, "c": 10.292}, "sites": [["Ca", "2a", 0, 0.0607, 0], ["Ca", "2a", 0, 0.4379, 0.2154], ["Ni", "2a", 0, 0.0602, 0.6939], ["Ni", "2a", 0, 0.0945, 0.2995], ["Ni", "2a", 0, 0.3042, 0.7939], ["Ni", "2a", 0, 0.4154, 0.52], ["Ni", "2a", 0, 0.6843, 0.4799], ["Ni", "2a", 0, 0.7285, 0.8865], ["Ni", "2a", 0, 0.7474, 0.1207], ["P", "2a", 0, 0.1812, 0.5028], ["P", "2a", 0, 0.4784, 0.9346], ["P", "2a", 0, 0.8134, 0.6834], ["P", "2a", 0, 0.8429, 0.3101]], "relaxed_in": "r²SCAN", "starting_structure": "a measured one from the Crystallography Open Database"}, "values": {"plasma_frequency_eV": 1.94, "rms_fermi_velocity_1e5_m_per_s": 1.85, "resistivity_times_mean_free_path_1e-16_ohm_m2": 26.3, "lowest_plasma_frequency_eV": 1.27, "highest_plasma_frequency_eV": 2.68, "resistivity_times_mean_free_path_along_best_axis_1e-16_ohm_m2": 14.7, "resistivity_times_mean_free_path_along_worst_axis_1e-16_ohm_m2": 53.8}, "ground_state": {"method": "r²SCAN", "program": "dft", "energy_above_hull_meV_per_atom": 0, "magnetic_order": "none"}, "notes_on_the_results": {"notes": ["The plasma frequency is 2.68 eV along a, 1.57 along b and 1.27 along c, with a root mean square of 1.94. On their own k-mesh, these sums have 0.56 states per eV and atom at the Fermi level.", "The resistivity times λ is 14.7 × 10⁻¹⁶ Ω m² along a, 36.7 along b and 53.8 along c, with a harmonic mean of 26.3."]}, "run_times": {"this_property": ["r²SCAN single point with band energies, 8 runs (26 atoms, 144 k-points): from 39 s (bands at 50 k-points) to 2.8 min (bands at 320 k-points) on 16 vCPUs, summing to 15 min.", "BoltzTraP2, band interpolation and Boltzmann transport, 4 runs (26 atoms, 14 bands): from 3 s (50 irreducible k-points) to 6 s (715 irreducible k-points) on 4 vCPUs (Intel Xeon), summing to 15 s.", "Together these used 4.0 vCPU-hours."]}}